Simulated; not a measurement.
{"material": "bilayer Sb₄Te₃Se₃", "family": "van der Waals bilayers", "design": {"layer": "Sb4Te3Se3"}, "joint": "bilayer Sb₄Te₃Se₃", "method": "Two layers in vacuum, at 0 K, with their atoms and lattice relaxed in r²SCAN+rVV10 (PAW, 500 eV, and 700 eV for the lattice). They are also pressed up to 1.2 Å closer and relaxed again, and the lower minimum is kept. Stiffnesses are those between the layers' centres of mass, with each plane of atoms free to move as a whole, and that for shear is the mean of two directions. The parted layers keep the joint's lattice. Where a crystal has two unlike gaps that alternate, only one is calculated. Band gaps are found on a k-mesh, where any spin–orbit shift is r²SCAN's, and any shift to HSE06 is interpolated from a mesh that may be coarser. Energies and forces have no spin–orbit coupling or dipole correction. No other stacking, magnetic order or charge-density wave is sought.", "check_against_measurements": {"summary": "Against the shear modes of few-layer graphene, hBN and 18 stacks of chalcogenides, measured by Raman scattering or pump and probe, the mean shear stiffness was 38% off in a change between two of them, and it met the check's bar only without Bi₂Te₃ (Zhao et al., 2014), which had been set aside beforehand. It was too low in every case, and by 26 to 62% in the tellurides, among them MnBi₂Te₄ (Bartram et al., 2022), the only magnet or ternary, and one crystal's softer direction was threefold off (Froehlicher et al., 2017). Against breathing modes the normal stiffness was too low in 17 of 20 crystals, and most of its error is from Bi₂Te₃ and MnBi₂Te₄, whose measurements others contradict. The gap was 0.15 Å wider on average than 26 bulk crystals' (Crystallography Open Database), or 0.08 Å without the four whose outermost atoms are pnictogens. The work of separation missed its bar, and at 0.19 J/m² off in a change did no better than predicting none.", "properties": {"shear stiffness": {"bar": "met", "least_change_taken_as_resolved": "40%"}, "normal stiffness": {"bar": "missed, with an error in a change of 76% on all 20 crystals, against a bar of 28%, and 104% for predicting no change", "least_change_taken_as_resolved": "80%"}, "gap between the layers": {"bar": "missed, with an error in a change of 0.33 Å, against a bar of 0.15, and 0.64 for predicting no change", "least_change_taken_as_resolved": "0.35 Å"}}, "failed": {"work of separation": "an error in a change of 0.19 J/m², against a bar of 0.10 and 0.19 for predicting no change"}}, "start": "The layers began as they lie in a library's structure of the crystal, which a learned potential had relaxed. The library doesn't list that structure as measured. Their gap began at 3.16 Å. Once relaxed, they were pressed 1.2 Å closer and relaxed again, which led to the same energy, within 0.002 J/m².", "spins": "The calculation has no spin polarisation.", "k_mesh": [13, 8], "values": {"normal_stiffness_GPa_per_nm": 36.5, "breathing_mode_per_cm": 18.2, "breathing_mode_share_of_rigid_motion": 0.99, "shear_stiffness_GPa_per_nm": 15.8, "shear_modes_per_cm": [11.9, 12.1], "gap_between_outermost_nuclei_angstrom": 2.951, "nearest_atoms": "Te–Te", "nearest_distance_angstrom": 3.82, "work_of_separation_J_per_m2": 0.306, "rigid_pull_angstrom_and_J_per_m2": [[-0.364, 0.0352], [-0.184, 0.0079], [-0.004, 0.0], [0.176, 0.0055], [0.356, 0.0197], [0.536, 0.0391], [0.716, 0.0611], [0.896, 0.0839], [1.076, 0.1062]], "one_layer_as_it_lies_in_the_joint": {"method": "HSE06 plus r²SCAN's spin–orbit shift", "band_gap_eV": 0.78}, "bilayer": {"method": "HSE06 plus r²SCAN's spin–orbit shift", "band_gap_eV": 0.46}}, "structure_before_relaxing": {"lattice_angstrom": [[4.2376, 0.0, 0.0], [0.0, 7.3384, 0.0], [0.0, 0.0, 32.4]], "symbols": ["Sb", "Se", "Se", "Se", "Te", "Sb", "Sb", "Sb", "Te", "Te", "Sb", "Se", "Se", "Se", "Te", "Sb", "Sb", "Sb", "Te", "Te"], "positions_angstrom": [[0.0, 7.315, 9.311], [2.119, 1.224, 11.078], [2.119, 6.121, 7.819], [0.0, 4.912, 11.098], [0.0, 2.477, 7.575], [2.119, 6.128, 12.883], [0.0, 2.439, 12.886], [2.119, 3.74, 9.279], [0.0, 0.007, 14.622], [2.119, 3.674, 14.606], [2.119, 6.098, 19.515], [0.0, 0.007, 21.281], [0.0, 4.904, 18.022], [2.119, 3.695, 21.301], [2.119, 1.26, 17.778], [0.0, 4.911, 23.086], [2.119, 1.222, 23.089], [0.0, 2.523, 19.483], [2.119, 6.129, 24.825], [0.0, 2.457, 24.81]], "layer": [0, 0, 0, 0, 0, 0, 0, 0, 0, 0, 1, 1, 1, 1, 1, 1, 1, 1, 1, 1]}, "structure": {"lattice_angstrom": [[4.1528, 0.0, 0.0], [0.0, 7.1831, 0.0], [0.0, 0.0, 32.4]], "symbols": ["Sb", "Se", "Se", "Se", "Te", "Sb", "Sb", "Sb", "Te", "Te", "Sb", "Se", "Se", "Se", "Te", "Sb", "Sb", "Sb", "Te", "Te"], "positions_angstrom": [[0.0, 7.179, 9.373], [2.076, 1.221, 11.153], [2.076, 6.009, 7.872], [0.0, 4.817, 11.166], [0.0, 2.433, 7.589], [2.076, 6.014, 12.941], [0.0, 2.419, 13.002], [2.076, 3.66, 9.304], [0.0, 0.001, 14.719], [2.076, 3.638, 14.738], [2.076, 5.951, 19.458], [0.0, -0.014, 21.231], [0.0, 4.781, 17.938], [2.076, 3.605, 21.268], [2.076, 1.213, 17.689], [0.0, 4.795, 23.056], [2.076, 1.192, 23.068], [0.0, 2.445, 19.407], [2.076, 5.989, 24.815], [0.0, 2.387, 24.809]], "layer": [0, 0, 0, 0, 0, 0, 0, 0, 0, 0, 1, 1, 1, 1, 1, 1, 1, 1, 1, 1]}, "run_times": ["r²SCAN+rVV10 relaxation of the lattice in the DFT code, 2 runs (20 atoms): 557 to 844 s each on 16 vCPUs (AMD EPYC).", "r²SCAN+rVV10 relaxation, 3 runs (10 to 20 atoms): 51 to 100 s each on 16 vCPUs (AMD EPYC).", "r²SCAN+rVV10 single points, 9 runs (20 atoms): 231 to 915 s each on 16 vCPUs (AMD EPYC).", "r²SCAN+rVV10 band edges, 4 runs (10 to 20 atoms): 12 to 79 s each on 16 vCPUs (AMD EPYC, Intel Xeon).", "r²SCAN spin–orbit band edges (10 atoms): 221 s on 16 vCPUs (AMD EPYC).", "HSE06 band edges, 2 runs (10 to 20 atoms): 630 to 1,775 s each on 16 vCPUs (AMD EPYC).", "r²SCAN spin–orbit band edges (20 atoms): 451 s on 60 vCPUs (AMD EPYC)."]}